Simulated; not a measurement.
{"material": "an amorphous solid of 80.0% TeO₂, 15.0% Li₂O, 5.0% TiO₂ by moles", "nominal_atomic_percent": {"Li": 10.0, "O": 61.67, "Te": 26.67, "Ti": 1.67}, "how_its_cells_were_made": "The learned potential PET-MAD-S 1.6 cooled 6 melts of about 100 atoms (starting temperature 3200 to 3600 K) at 88 to 98 K/ps, with its pressure corrected to DFT's, to 45% of their starting temperature, and then to 300 K in a few ps. VASP, in r²SCAN+rVV10 without spin, then relaxed each glass's atoms and volume at 0 K. Springs kept the hot anions from pairing. So fast a quench leaves more disorder than a real glass has, and the composition may really crystallise or unmix.", "cell": "Number 5 of 6. One cell's values scatter about the glass's.", "atoms_in_the_cell": {"Li": 10, "O": 61, "Te": 27, "Ti": 1}, "structure": {"method": "A learned potential's quench, last relaxed in r²SCAN+rVV10 by our DFT code.", "cubic_cell_side_angstrom": 11.506, "positions_angstrom": {"Li": [[10.58, 1.65, 6.52], [9.81, 3.63, 8.69], [3.16, 5.25, 2.61], [6.36, 8.41, 6.9], [4.57, 6.82, 4.25], [7.76, 2.32, 4.66], [6.08, 11.25, 1.22], [6.94, 10.38, 9.73], [3.82, 3.36, 5.1], [4.8, 1.29, 3.01]], "O": [[8.36, 5.99, 1.57], [4.63, 8.87, 7.8], [3.38, 9.66, 1.12], [8.38, 5.19, 8.3], [8.77, 9.71, 10.2], [9.0, 6.41, 10.49], [2.3, 2.06, 10.53], [2.19, 0.72, 1.41], [8.04, 5.36, 4.14], [5.54, 9.44, 10.46], [10.95, 5.13, 0.47], [6.62, 7.14, 9.21], [1.14, 10.91, 10.91], [3.13, 10.84, 6.28], [11.05, 8.86, 4.16], [3.7, 7.26, 2.57], [0.36, 0.52, 3.42], [9.88, 2.01, 4.71], [9.75, 1.13, 10.43], [10.55, 6.7, 2.58], [0.27, 3.27, 9.29], [5.72, 9.95, 5.74], [2.26, 4.45, 8.39], [4.48, 2.96, 6.81], [8.98, 8.41, 1.14], [7.97, 10.99, 1.06], [6.54, 3.54, 0.41], [6.81, 6.72, 6.26], [4.92, 7.06, 0.18], [11.33, 7.8, 11.33], [0.81, 2.56, 6.58], [7.77, 0.38, 4.91], [3.32, 11.07, 8.97], [7.6, 9.59, 7.89], [6.02, 3.98, 8.89], [10.56, 9.59, 8.14], [7.13, 3.85, 6.11], [4.25, 3.8, 1.73], [1.26, 5.36, 2.7], [9.79, 2.63, 1.29], [4.56, 4.88, 4.08], [9.21, 2.15, 7.73], [2.65, 10.56, 3.61], [8.74, 3.65, 10.33], [3.2, 1.68, 4.28], [5.04, 1.25, 0.94], [1.58, 6.8, 7.73], [6.17, 2.61, 3.57], [1.94, 5.84, 10.57], [2.28, 4.7, 5.72], [0.13, 6.36, 5.12], [6.29, 7.23, 2.98], [5.65, 11.06, 3.11], [0.7, 0.65, 8.53], [2.27, 8.55, 10.13], [9.47, 8.23, 6.32], [10.47, 11.01, 5.73], [11.14, 4.88, 7.2], [1.17, 3.15, 1.28], [7.27, 0.78, 9.37], [3.09, 7.32, 5.4]], "Te": [[4.93, 7.86, 9.76], [0.72, 5.38, 8.97], [5.87, 4.29, 2.88], [7.43, 5.28, 9.94], [1.52, 10.42, 9.13], [2.05, 0.41, 4.88], [4.8, 2.86, 0.12], [3.13, 6.16, 6.8], [10.03, 0.33, 3.98], [4.98, 8.24, 1.69], [8.22, 6.99, 3.16], [9.44, 10.09, 0.44], [11.27, 4.18, 2.04], [1.86, 10.41, 1.86], [9.0, 8.52, 8.43], [8.17, 5.5, 6.26], [1.76, 2.37, 8.41], [0.42, 4.29, 5.61], [6.17, 2.77, 7.46], [0.92, 1.54, 0.15], [0.63, 7.19, 3.5], [11.11, 9.15, 6.1], [4.61, 10.71, 7.42], [6.86, 10.37, 4.3], [9.0, 0.58, 8.71], [1.69, 7.45, 0.0], [8.44, 2.21, 0.04]], "Ti": [[9.84, 6.7, 0.52]]}}, "density": {"method": "The volume that VASP's r²SCAN+rVV10 gave after the learned potential's quench.", "known_error": "It was 4% from the measured density (root mean square) in 45 oxide glasses and dense films.", "g_per_cm3": 4.95}, "thermal_conductivity": {"method": "Calculated by the harmonic theory of Allen and Feldman, in r²SCAN+rVV10 without spin, by our plane-wave PAW DFT code. That relaxed the cell's atoms again at its volume, to 0.003 eV/Å, and found its force constants by perturbation theory, at 500 eV and Γ. They were interpolated to 4×4×4 wavevectors, with the long-ranged forces of the Born charges. A mode's diffusivity sums its couplings to the others by the heat flux, and we gave that sum's delta function a Gaussian's standard deviation of 0.97 meV, which is four spacings of the lower half of the modes. The modes have Bose–Einstein statistics, and the structure is frozen at every temperature. Anharmonicity, the long free paths of sound waves, any electrons' heat and a film's interfaces are left out.", "known_error": "It usually reads low, and it failed its check on films. For about 55 bulk oxide glasses at room temperature, it gave a median 0.8 of the measured value, and 0.65 to 1.1 for eight in ten. About a quarter of those were measured as diffusivities, which we multiplied by our own heat capacities. For 19 oxide and nitride films the median was 0.8 too, but that range was 0.5 to 1.6, and it predicted the changes between one laboratory's films no better than assuming none. In–Zn and In–Ga–Zn oxides read 0.45 to 0.75, and no oxide of Hf or Zr could be checked. Other temperatures are nearly unchecked, and the cold values can be much lower still, as Si₃N₄'s was at 100 K.", "at_300_k_w_per_m_k": 0.509, "along_x_y_and_z_at_300_k_w_per_m_k": [0.462, 0.511, 0.553], "by_temperature_w_per_m_k": {"100 K": 0.292, "150 K": 0.377, "200 K": 0.437, "250 K": 0.479, "300 K": 0.509, "400 K": 0.546, "500 K": 0.567, "600 K": 0.58}}, "dielectric_response": {"method": "Perturbation theory in r²SCAN+rVV10 by our DFT code, on a shifted 2×2×2 mesh, with the ions' part from the harmonic modes at Γ. One soft mode can dominate that part in a cell.", "known_error": "These weren't themselves checked against measurements. In 356 oxide cells both constants were a median 2% above those of a method in VASP, whose static constant erred by about 25% against measured oxides. That one was 1.6 to 1.8 times too high for five of nine films with much La or Zr, and only 0.4 to 0.6 of the four highest measured constants, those of Nb₂O₅, SrTa₂O₆, LaLuO₃ and a bismuth borate.", "electronic_dielectric_constant": 4.13, "static_dielectric_constant": 22.4, "mean_born_charges_e": {"Li": 1.17, "O": -2.03, "Te": 3.97, "Ti": 5.17}}, "run_times": ["r²SCAN+rVV10 relaxation, perturbation theory with a field and Allen–Feldman sums in our DFT code (99 atoms): 746 s on 16 vCPUs (AMD EPYC)."]}